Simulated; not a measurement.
{"formula": "Mg2CdZn2Se5", "space_group": "Imm2", "property": "Seebeck coefficient against doping and temperature", "of": {"carriers": "electrons"}, "method": {"name": "Boltzmann equation at a constant relaxation time, on r²SCAN's bands with spin–orbit coupling and without rVV10", "program": "The DFT code and BoltzTraP2 26.3.1", "known_error": "In our only tests with gaps over 1 eV in r²SCAN, on three oxides and TiCoSb, whose gaps reach 2.2 eV, it fell short of all 14 measured coefficients, typically by a third. Our checks add no k-points between the lines that a note describes, so a value can occasionally be off by several times what they show, above all where many bands cross near an edge, as in a supercell."}, "notes": ["Each mass is that of one parabolic band with as many electrons and the same conductivity or Seebeck coefficient.", "The values without an axis are for grains of all orientations side by side.", "While one sign of carrier conducts, the coefficient depends on how the relaxation time changes with energy, and not on its length. The second set of values has scattering in proportion to the density of states, which in doped crystals missed measurements by more, nearly always falling short, and sometimes had the wrong sign.", "The highest power factor is sought among the dopings of 10¹⁷ to 10²¹ per cm³ that give the coefficient the carriers' own sign, and leave the Fermi level within 0.5 eV of the gap.", "Doping only moves the Fermi level in the static crystal's bands, which is crude at 10²¹ per cm³. Phonon drag and polarons are left out, and whether the crystal can be so doped or so heated isn't calculated.", "The remaining notes are on the crystal's structure and ground state.", "The gap in r²SCAN+rVV10 is typically 20 to 30% too narrow, by our tests."], "caution": "Some of these results are doubtful; see the notes after them.", "values": {"net_doping_per_cm3": [1e+18, 1e+19, 1e+20, 1e+21], "seebeck_coefficient_microvolt_per_K": {"300 K": [-265, -101, -27, null], "600 K": [-356, -172, -53, null], "900 K": [-411, -221, -78, null]}, "seebeck_coefficient_with_scattering_by_density_of_states_microvolt_per_K": {"300 K": [-219, -66, -8, null], "600 K": [-303, -124, -18, null], "900 K": [-354, -166, -31, null]}, "seebeck_coefficient_by_axis_microvolt_per_K": {"a": {"300 K": [-266, -102, -27, null], "600 K": [-356, -172, -55, null], "900 K": [-412, -222, -81, null]}, "b": {"300 K": [-265, -101, -26, null], "600 K": [-355, -171, -51, null], "900 K": [-410, -220, -75, null]}, "c": {"300 K": [-265, -101, -27, null], "600 K": [-356, -172, -53, null], "900 K": [-411, -221, -78, null]}}, "conductivity_over_relaxation_time_1e18_per_ohm_m_s": {"300 K": [0.16, 1.5, 12, null], "600 K": [0.15, 1.5, 11, null], "900 K": [0.14, 1.4, 11, null]}, "conductivity_over_relaxation_time_by_axis_1e18_per_ohm_m_s": {"a": {"300 K": [0.17, 1.7, 13, null], "600 K": [0.16, 1.6, 13, null], "900 K": [0.15, 1.5, 12, null]}, "b": {"300 K": [0.16, 1.5, 11, null], "600 K": [0.15, 1.4, 11, null], "900 K": [0.14, 1.3, 10, null]}, "c": {"300 K": [0.15, 1.5, 11, null], "600 K": [0.14, 1.4, 11, null], "900 K": [0.14, 1.3, 11, null]}}, "fermi_level_above_the_conduction_band_bottom_eV": {"300 K": [-0.01, 0.09, 0.39, null], "600 K": [-0.08, 0.07, 0.38, null], "900 K": [-0.18, 0.02, 0.37, null]}, "conductivity_mass_in_electron_masses": {"300 K": [0.17, 0.18, 0.24, null], "600 K": [0.19, 0.19, 0.25, null], "900 K": [0.2, 0.2, 0.25, null]}, "seebeck_mass_in_electron_masses": {"300 K": [0.17, 0.17, 0.19, null], "600 K": [0.17, 0.17, 0.19, null], "900 K": [0.18, 0.18, 0.2, null]}, "highest_power_factor_over_relaxation_time_1e10_W_per_m_K2_s": {"300 K": 1.6, "600 K": 4.5, "900 K": 7.9}, "doping_at_that_power_factor_per_cm3": {"300 K": 6e+18, "600 K": 2e+19, "900 K": 3e+19}, "seebeck_coefficient_at_that_power_factor_microvolt_per_K": {"300 K": -131, "600 K": -136, "900 K": -139}, "gap_of_these_bands_eV": 1.95}, "structure": {"cell": {"a": 4.116, "b": 20.595, "c": 5.891}, "sites": [["Mg", "4d", 0, 0.2003, 0], ["Cd", "2a", 0, 0, 0.0048], ["Zn", "4d", 0, 0.4004, 0.0013], ["Se", "2b", 0, 0.5, 0.2265], ["Se", "4d", 0, 0.1029, 0.2705], ["Se", "4d", 0, 0.3035, 0.2442]], "relaxed_in": "r²SCAN+rVV10", "starting_structure": "a calculated one, made by putting other elements into a structure from the Materials Project or the Crystallography Open Database and relaxing it with the learned potential PET-OMat"}, "ground_state": {"method": "r²SCAN+rVV10", "program": "dft", "energy_above_hull_meV_per_atom": 21, "magnetic_order": "none"}, "notes_on_the_results": {"notes": ["The bands have a gap of 1.95 eV, against a gap of 2.00 eV without spin–orbit coupling.", "Within 0.3 eV of their bottom, the conduction bands have minima at Γ (one valley).", "The sums count the calculated bands' states within 1.2 eV of the band edges, with BoltzTraP2's limit on the Fermi function's argument (fd._FD_XMAX) set to 60. For the second set, our script finds the mean squared velocity at each energy in bins of 0.005 meV, on up to eight randomly shifted k-meshes.", "BoltzTraP2 interpolated the bands from 539 k-points that symmetry leaves distinct, and misses further points near the edges by about 1 meV. The crystal's lattice planes lie up to 10.3 Å apart, so each k-point near a band edge was put on a line of 16 across the zone, at right angles to those planes. As a check, the sums were repeated with lines of half as many, and with a Fourier series that is smoother from one line to the next, each time with other random shifts. That changes the given tables of Seebeck coefficients and conductivities by 1% or less, with a coefficient's size taken as at least 86 μV/K and at most 500.", "A null Seebeck coefficient at one doping is where the Fermi level would lie over 0.5 eV beyond the gap, which wasn't calculated."]}, "run_times": {"this_property": ["r²SCAN single point, 2 runs (10 atoms): 15 s (160 k-points) and 21 s (40 k-points) on 4 vCPUs (AMD EPYC).", "r²SCAN single point with band energies, 2 runs (10 atoms, 40 k-points): 7 s (bands at 8 k-points) and 20 s (bands at 60 k-points) on 4 vCPUs (AMD EPYC 9R45).", "r²SCAN+SOC single point with band energies, 5 runs (10 atoms, 40 k-points): from 27 s (bands at 40 k-points) to 2.6 min (bands at 201 k-points) on 16 vCPUs, summing to 5.9 min.", "r²SCAN+SOC single point with band energies (10 atoms, 40 k-points, bands at 4 k-points): 33 s on 4 vCPUs (AMD EPYC).", "BoltzTraP2, band interpolation and Boltzmann transport, 3 runs (10 atoms, 14 bands): from 22 s to 38 s (both of those: 539 irreducible k-points) on 4 vCPUs (AMD EPYC), summing to 91 s.", "BoltzTraP2, band interpolation and search for valleys (10 atoms, 14 bands, 144 irreducible k-points): 8 s on 4 vCPUs (AMD EPYC).", "Together these used 1.8 vCPU-hours."]}}